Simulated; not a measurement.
{"formula": "CuCl2", "space_group": "C2/m", "property": "a structure, formation energy and energy above competing phases from up to four learned potentials", "method": {"name": "a look by learned potentials, starting from the crystal as relaxed in r²SCAN+rVV10", "program": "UPET 0.3.1; MACE 0.3.16; ASE 3.30", "run_in": "the learned potential PET-OMATPES", "as_run": ["Learned potentials relaxed the crystal again, with its symmetry kept, so the structure and all values here come from their relaxations and not from DFT's. They give no moments and no gap. This is PET-OMATPES's structure."], "in_general": "Up to four learned potentials, and not DFT, relax the crystal, its elements and its likeliest competing phases: PET-MAD 1.6 and PET-OMATPES, which learned r²SCAN, and PET-OMat and MACE-MPA-0, which learned PBE. The first that suits it gives the values. None has dispersion or tells magnetic orders apart. For nine in ten dense, nonmagnetic crystals, volume was within 1% of r²SCAN's, and energy above competing phases within 25 meV per atom. ASE relaxes each structure, and our own scripts compare their energies. A gas is taken as a solid, with a fixed correction to r²SCAN's gas in the potentials that learned that functional.", "caveats": ["This crystal's bonds form no network in three dimensions. If its parts are held together only weakly, the volume can be far off, since the energy then changes little with the gaps between them and no potential has dispersion."]}, "notes": ["potential | learned from | space group | volume (Å³ per atom) | formation energy (eV per atom) | height above the lowest mixture (meV per atom)", "Fixed settings of the potentials' relaxations of a crystal and its competing phases, unless a run says otherwise: BFGS moves the atoms and the cell together, in steps of up to 0.15 Å, until the forces are under 0.003 eV/Å or ten energies in a row lie within 0.04 meV per atom. It stops after 300 steps, or fewer in a cell of over 20 atoms, and has then settled only if its energy moved by under 2 meV per atom in the last fifth of those steps."], "caution": "Some of these results are doubtful; see the notes after them.", "values": {"volume_in_a_learned_potential_at_its_own_relaxed_structure_in_Å³_per_atom": 22.53, "formation_energy_in_a_learned_potential_at_its_own_relaxed_structures_in_eV_per_atom": -0.74, "energy_above_competing_phases_in_a_learned_potential_at_its_own_relaxed_structures_in_meV_per_atom": -143}, "structure": {"cell": {"a": 6.756, "b": 3.289, "c": 6.544, "beta": 118.97}, "sites": [["Cu", "2a", 0, 0, 0], ["Cl", "4i", 0.2715, 0, 0.7626]], "relaxed_in": "r²SCAN+rVV10", "starting_structure": "a measured one from the Crystallography Open Database"}, "notes_on_the_results": {"notes": ["Learned potentials relaxed the crystal again, with its symmetry kept, so the structure and all values here come from their relaxations and not from DFT's. They give no moments and no gap. This is PET-OMATPES's structure.", "Relaxed CuCl₂: space group C2/m, 3 atoms in the primitive cell, 22.53 Å³ per atom, 3.30 g/cm³", "{\"group\": \"C2/m\", \"cell\": {\"a\": 6.858, \"b\": 3.31, \"c\": 6.76, \"beta\": 118.24}, \"sites\": [[\"Cu\", \"2a\", 0, 0, 0], [\"Cl\", \"4i\", 0.277, 0, 0.7731]]}", "Neighbours: Cu has 6 Cl (4 at 2.28 and 2 at 2.95 Å). Cl has 3 Cu (2 at 2.28 and 1 at 2.95 Å, the nearest two 93° apart). The shortest Cu–Cu distance is 3.31 Å.", "The strongest bonds, judged by their lengths, form chains, and the shortest contact between those is Cu–Cl at 2.95 Å.", "PET-OMATPES | r²SCAN | C2/m | 22.53 | −0.740 | −143", "PET-OMat | PBE | C2/m | 25.48 | −0.504 | −81", "MACE-MPA-0 | PBE | C2/m | 28.03 | −0.496 | −65", "Each potential's energies are on its own scale. It relaxed the elements too, and the listed phases that were likeliest to compete: 5 compounds of other formulas. In PET-OMATPES the energy above these competing phases is −143 meV per atom, which is the height above the mixture.", "PET-MAD is left out, since it learned from calculations without spin. Given the above, the following numbers count as no result, and can be far off. PET-MAD gave a volume of 21.89 Å³ per atom, a formation energy of −0.667 eV per atom and a height of −83 meV per atom above the lowest mixture.", "In each potential, the lowest mixture is 56% Cu₂Cl₃ (from OQMD, space group Imm2) and 44% CuCl₃ (from Alexandria, space group P-1), by atoms.", "In PET-OMat and MACE-MPA-0, which learned PBE, the volume is at least 13% larger than in PET-OMATPES, which learned r²SCAN, where about 2% is usual. This crystal's bonds form no network in three dimensions. If its parts are held together only weakly, the volume can be far off, since the energy then changes little with the gaps between them and no potential has dispersion.", "Relaxing the crystal took 24 steps in PET-OMATPES (from PET-MAD's result), 25 steps in PET-OMat and 42 steps in MACE-MPA-0."]}, "run_times": {"this_calculation": ["The learned potentials MACE-MPA-0, PET-MAD, PET-OMat and PET-OMATPES, relaxation in each, 10 runs: from 18 s (3 atoms) to 39 s (16 atoms) on 4 vCPUs (AMD EPYC), summing to 4.2 min."]}}